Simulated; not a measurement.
{"formula": "Cu3As0.75Fe0.25S4", "space_group": "I-42m", "property": "random alloy", "of": {"alloy": "Cu3As1-xFexS4", "x": 0.25}, "method": {"name": "r²SCAN on a special quasirandom cell of 128 atoms, at 0 K and without the entropy of mixing", "program": "The DFT code, and icet 4.0 for the arrangement", "known_error": "We have no test on such alloys, and in our tests on eight alloys of two metals, the mixing energy missed the measured or fitted one by 17 meV per atom on average, and by 48 in Cu–Au."}, "notes": ["In our tests two codes' mixing energies differed by up to 1.3 meV per atom, which here would be 0.06 eV in the interaction parameter.", "In our tests on metals, r²SCAN made strong magnets' moments 14% too large on average, and gave moments to many that have no magnetic order, which can also shift a mixing energy.", "Without a U, r²SCAN's gap in a compound with moments on an open d shell can be several times too narrow, or missing.", "The cell holds only 4 Fe atoms, so it is a rough stand-in for a random alloy.", "The distances are means over each shared site's 4 nearest atoms."], "values": {"mixing_energy_meV_per_atom": -1.1, "interaction_parameter_eV_per_shared_site": -0.048, "formation_energy_eV_per_atom": -0.318, "net_spin_moment_μB_per_atom": 0.09, "mean_sizes_of_spin_moments_in_atomic_spheres_μB": {"Fe": 3.28}, "density_g_per_cm3": 4.49, "volume_Å3_per_atom": 17.99, "volume_above_vegards_law_percent": 0.0, "mean_nearest_neighbour_distances_Å": {"As–S": 2.26, "Fe–S": 2.24}}, "structure": {"cell": {"a": 5.248, "c": 10.452}, "sites": [["Cu", "2a", 0, 0, 0], ["Cu", "4d", 0, 0.5, 0.25], [{"As": 0.75, "Fe": 0.25}, "2b", 0, 0, 0.5], ["S", "8i", 0.2523, 0.2523, 0.1256]], "relaxed_in": "r²SCAN", "starting_structure": "one between the relaxed Cu3AsS4 and Cu3FeS4, both begun in the structure of Cu3AsS4, which is a calculated one from the Materials Cloud three-dimensional crystals database, as copied in the data set Massive Atomic Diversity"}, "ground_state": {"method": "r²SCAN", "program": "dft", "energy_above_hull_meV_per_atom": 17}, "notes_on_the_results": {"notes": ["Among measured and predicted phases the hull is of Cu9As4S12 (R3), CuS (R-3m), CuFeS2 (I-42d) and S, and lies 18 meV per atom below the end members in this structure, from which the mixing energy is taken.", "The mixing energy takes the end members on the cell's own k-points, and would be −1.1 meV per atom with them on their usual meshes. In our tests on small cells of metals, the k-points left errors of up to 4 meV per atom in the mixing energy.", "The cell's spins were started in the ferromagnetic order that was found for Cu3FeS4. No other start was tried, so a lower state may exist, and a real alloy's spins may be disordered. The mixing energy is taken from each end member's own lowest state, which for Cu3AsS4 has no moments.", "The structure is the supercell's average, in Cu3AsS4's symmetry, and the atoms lie up to 0.07 Å from its sites. A learned potential took the relaxation's first steps, and DFT finished it.", "The formation energy is relative to fcc Cu, black As (not its usual form), ferromagnetic bcc Fe and orthorhombic S₈.", "The CuS on the hull lies 8 meV per atom below a measured form, which is in space group P6_3/mmc (COD 9009723)."]}, "run_times": {"this_property": ["r²SCAN single point, 6 runs (8 atoms): from 9 s (245 k-points, light settings) to 17 s (75 k-points, spin-polarised) on 4 vCPUs, summing to 75 s.", "r²SCAN relaxation (8 atoms, 245 k-points, 5 steps): 10 s on 4 vCPUs (AMD EPYC 9R45).", "r²SCAN single point with band energies, 2 runs (8 atoms, 400 k-points): 16 s (bands at 14 k-points) and 31 s (bands at 153 k-points) on 4 vCPUs (AMD EPYC).", "r²SCAN single point with band energies (8 atoms, 400 k-points, bands at 463 k-points): 16 s on 16 vCPUs (AMD EPYC).", "The learned potential PET-OMat, first guess at the structure, which DFT may not use (8 atoms): 12 s on 4 vCPUs (Intel Xeon).", "r²SCAN single point, 10 runs: from 9 s (8 atoms, 245 k-points, light settings) to 36 s (8 atoms, 600 k-points, spin-polarised) on 4 vCPUs (AMD EPYC), summing to 3.1 min.", "r²SCAN single point, 6 runs: from 16 s (16 atoms, 128 k-points, spin-polarised, light settings) to 37 s (8 atoms, 768 k-points, spin-polarised) on 16 vCPUs (AMD EPYC), summing to 2.6 min.", "r²SCAN single point (128 atoms, 48 k-points, spin-polarised): 12 min on 32 vCPUs (Intel Xeon).", "r²SCAN relaxation, 4 runs (spin-polarised): from 13 s (8 atoms, 245 k-points, 5 steps) to 53 s (16 atoms, 300 k-points, 4 steps) on 16 vCPUs (AMD EPYC), summing to 1.8 min.", "r²SCAN relaxation (8 atoms, 245 k-points, 6 steps): 23 s on 4 vCPUs (AMD EPYC).", "r²SCAN relaxation (128 atoms, 3×3×3 k-mesh, spin-polarised, 4 steps): 8.8 min on 32 vCPUs (AMD EPYC).", "r²SCAN single point with band energies (8 atoms, 600 k-points, bands at 153 k-points, spin-polarised): 21 s on 16 vCPUs (AMD EPYC).", "r²SCAN single point with band energies, 2 runs (8 atoms, 600 k-points, spin-polarised): 35 s (bands at 11 k-points) and 39 s (bands at 15 k-points) on 4 vCPUs (AMD EPYC).", "The learned potential PET-OMat, relaxations of the shaken end members, with the choice of their supercell (128 atoms): 41 s on 4 vCPUs (AMD EPYC).", "icet and the learned potential PET-OMat, search for a special quasirandom structure, and its relaxation to start DFT from (128 atoms): 37 s on 4 vCPUs (AMD EPYC).", "Together these used 13 vCPU-hours.", "Its runs, timed or not, include those on its pure end members."]}}